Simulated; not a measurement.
{"formula": "Ti3AlC", "space_group": "Cmcm", "property": "surface energy and work function", "of": {"face": "(0 1 0)", "terminations": ["2 Ti, with Ti at 1.01 Å beneath it as cut", "2 Al, with 2 Ti at 1.33 Å beneath it as cut"]}, "method": {"name": "r²SCAN on a slab", "program": "dft", "known_error": "In our r²SCAN tests, work functions were 0.2 eV too low on average and up to 0.7 (37 faces of 16 crystals), and five elements' mean surface energies within 21% of measurement; compounds' are untested."}, "notes": ["The surface stress is rough: in our test on one face of a metal, it went from 0.8 to 1.9 N/m with the mesh and the thickness.", "The cut breaks 33.9 Ti–Al (2.74 to 3.07 Å) and 15.1 Ti–Ti (3.14 Å) bonds per nm², for the two new faces together.", "The slab's two sides differ, so its energy and stress are their means, and any pair of numbers is in the order of the terminations.", "The slab is bare and stoichiometric. A learned potential (PET-OMat) chose its cut and starting positions, from which r²SCAN relaxed it, with its middle held. A reconstruction may have been missed, and no other thickness was tried."], "structure": {"cell": {"a": 3.11, "b": 10.825, "c": 8.527}, "sites": [["Ti", "4c", 0, 0.0335, 0.25], ["Ti", "8f", 0, 0.3728, 0.0354], ["Al", "4c", 0, 0.7502, 0.25], ["C", "4a", 0, 0, 0]], "relaxed_in": "r²SCAN", "starting_structure": "a calculated one from the Open Quantum Materials Database", "slab": {"atoms": 30, "thickness_A": 16.2, "surface_cell": {"a": 3.11, "b": 8.53, "gamma": 90.0}}}, "values": {"mean_surface_energy_J_per_m2": 2.2, "work_function_eV": [3.65, 4.17], "mean_tensile_surface_stress_averaged_over_directions_N_per_m": 1.8, "outer_atoms_move_out_from_slab_middle_A": [{"Ti": -0.12}, {"Al": {"least": -0.14, "greatest": 0.05}}]}, "ground_state": {"method": "r²SCAN", "program": "dft", "energy_above_hull_meV_per_atom": 0, "magnetic_order": "none"}, "notes_on_the_results": {"notes": ["Another cut of this face gives 2.11 J/m²."]}, "run_times": {"this_property": ["The learned potential PET-OMat, first guess at the structure, which DFT may not use (10 atoms): 7 s on 4 vCPUs (AMD EPYC).", "The learned potential PET-OMat, screening and relaxations of candidate slabs, 3 runs (at most 112 atoms): from 38 s (1 face) to 6.1 min (14 faces) on 16 vCPUs, summing to 7.5 min.", "r²SCAN relaxation in a fixed cell, 5 runs (cell with vacuum): from 25 s (20 atoms, 84 k-points, 4 steps) to 84 s (30 atoms, 48 k-points, 6 steps) on 16 vCPUs (AMD EPYC), summing to 4.3 min.", "r²SCAN single point, 8 runs: from 19 s (10 atoms, 1,512 k-points) to 1.7 min (30 atoms, 108 k-points, cell with vacuum) on 16 vCPUs (AMD EPYC), summing to 6.7 min.", "Together these used 4.9 vCPU-hours.", "These runs were for 5 cuts of its faces together."]}}